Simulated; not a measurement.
{"molecule": "PtBr(CO)2", "what": "How bromodicarbonylplatinum ionises, takes up an electron and breaks into ions, in the gas", "formula": "C2BrO2Pt", "ligands": {"CO": "carbonyl"}, "about": "Each species is calculated as one molecule in vacuum, in its lowest form found. Molecules are chosen to fill series, and some have never been made.", "series": ["The ions of MBr(CO)2, in the gas", "The ions of PtBrₙ(CO)2, in the gas", "The ions of PtBr(CO)ₙ, in the gas", "Ions by the loss of Br from MBr(CO)2, in the gas", "Ions by the loss of Br from PtBr(CO)ₙ, in the gas", "Ions by the loss of CO from MBr(CO)2, in the gas", "Ions by the loss of CO from PtBrₙ(CO)2, in the gas"], "method": {"program": "PySCF 2.15.1, with density fitting. Our own code converges most of its orbitals, by direct minimisation, moves the atoms, and does some of its sums in a faster order.", "structures": "Relaxed in ωB97X-D3(BJ) and def2-TZVP (def2-SVP on C and H past 12 atoms), with core potentials beyond Kr, and with diffuse s and p functions for an anion. Differences of its forces gave the harmonic vibrations. Hirshfeld's charges and spins rest on spherical, spin-restricted Hartree–Fock atoms in their ground configurations, with fractional fillings.", "search": "A neutral's shapes, conformers and spins were searched with the learned potential OrbMol-v2, and then with DFT. Each ion was relaxed in its likely spins, first in def2-SVP, from the neutral's structure, from forms that the potential proposed and, with up to 8 atoms, from stretched and bent ones. It's the lowest form that any start reached, even if its bonds changed. Other isomers weren't searched for, and may lie lower.", "energies": "Differences of single points on those structures, with all electrons and scalar relativity (X2C), in x2c-TZVPPall with diffuse s, p and d functions (on H, x2c-TZVPall with a diffuse s). Each electronic state is the lowest found in ωB97X-D3(BJ), and the other methods start from it. Open shells are unrestricted, and so is a singlet where that was found to lower it. The main method is ωB97M-V, whose VV10 term is added after convergence, and B2GP-PLYP is a double hybrid. Each species has the spin that is lowest in ωB97M-V, unless all three other functionals put another lower. PBE0, and r²SCAN more so, tend to spread a hole or an extra electron too widely, which makes such ions too stable. An anion counts only if it holds its electron, in ωB97M-V and at its own structure, since the energy of one that doesn't depends on the basis.", "CCSD(T)": "On BHandHLYP's determinant of the same state, in x2c-QZVPPall with diffuse s to f functions (on H, x2c-TZVPPall with diffuse s and p). The empty orbitals are cut to the natural ones with fillings over about 10⁻⁴, and MP2 adds the rest. The valence is correlated, with the outer core of groups 1 to 12 and the filled d shell of groups 13 and 14. It isn't extrapolated to a complete basis.", "shared_terms": "Every method's value includes the same spin–orbit shift, from two-component X2C with Boettger's screening, in a split-valence basis, with 30% exact and 70% non-collinear Slater exchange, whose spin part is scaled where a transition metal's spin would otherwise change. In tests that scaling itself lowered a state by up to 0.14 eV (2% of an ionisation energy), and which states had it isn't recorded. The shift can also miss much of a degenerate level's lowering, which matters most in small radicals of heavy metals. Adiabatic values and thresholds are for 0 K, with the same unscaled zero-point energies. Vertical ones have none. An affinity is positive where the anion lies below the neutral.", "neutrals_whose_search_was_refined_in_PBE0-D3(BJ)_in_dft": ["Pt(CO)2", "CO"]}, "checks_against_measurements": ["On 24 measured vertical ionisation energies of transition metals' compounds (d⁰ and d¹⁰ halides and oxides, metallocenes and two carbonyls), ωB97M-V is off by a mean of 0.22 eV (2.3%), which passes the limit of 5% that was set beforehand, as do its trends. It had no case like this one, so this counts as unchecked.", "On 23 measured adiabatic ionisation energies of transition metals' compounds (small oxides, carbonyls, Cp compounds and three monofluorides), ωB97M-V is off by a mean of 0.22 eV (2.9%), which passes the limit of 5% that was set beforehand, as do its trends. It had no case like this one, so this counts as unchecked.", "On 36 measured adiabatic electron affinities of transition metals' compounds (mostly oxides and carbonyls, with only two halides), ωB97M-V is off by a mean of 0.20 eV (9.8%), which passes the limit of 12% that was set beforehand, as do its trends. It had no case like this one, so this counts as unchecked.", "On 14 measured vertical detachment energies (two thirds of them of metal halides' closed-shell anions), ωB97M-V is off by a mean of 0.13 eV (2.7%), but that is too few to judge. It gave no value for 1 more. Its mean signed error is -2.0%, and its largest is 0.22 eV. Its differences between related molecules are 17% off, and 5 of the 5 that are clearly not zero have the right sign. The other methods' mean errors are PBE0-D3(BJ) 11.1% on 14, r²SCAN-D4 15.0% on 14, B2GP-PLYP-D3(BJ) 5.4% on 14, CCSD(T) 1.2% on 14.", "On 16 measured thresholds of dissociative ionisation (of halomethanes, three hydrides and three carbonyls), ωB97M-V is off by a mean of 0.25 eV (2.1%), which passes the limit of 3% that was set beforehand, as do its trends. It had no case like this one, so this counts as unchecked.", "Vertical affinities and the other thresholds have no check of their own."], "check_of_the_search": "120 of these molecules, of up to 25 atoms, were drawn at random and calculated again from other starts, with twice the search. Of 63 main-group ones, 59 kept their ionisation energies and adiabatic affinity within 0.05 eV (about 0.5% of an ionisation energy), and in 1 a value changed by over 0.2 eV or only one search found the ion. Of 57 with a transition metal, 54 kept their ionisation energies and adiabatic affinity within 0.05 eV (about 0.5% of an ionisation energy), and in none a value changed by over 0.2 eV or only one search found the ion.", "check_in_a_second_code": "Psi4 1.11 repeated ωB97M-V's single points for 56 small molecules drawn at random, from its own first guess and with no search for the electronic state. Of 99 adiabatic ionisation energies and affinities, 88 agree within 0.02 eV (about 0.2% of an ionisation energy, or 1% of an affinity), and 9 differ by over 0.1 eV. In 8 of those Psi4's total energies are the higher, as they would be if it stopped in a higher state. The median difference is 0.3 meV. ", "doubts": ["Some of these results are doubtful; see the notes after them."], "ionisation": {"vertical_ionisation_energy": {"eV": {"ωB97M-V": 8.64, "PBE0-D3(BJ)": 8.62, "r²SCAN-D4": 8.61, "B2GP-PLYP-D3(BJ)": 8.56, "CCSD(T)": 8.5}, "agreement": "They agree on its sign, and span 0.14 eV (2% of ωB97M-V's).", "of_which_eV": {"spin–orbit": -0.03}}, "adiabatic_ionisation_energy": {"eV": {"ωB97M-V": 8.36, "PBE0-D3(BJ)": 8.37, "r²SCAN-D4": 8.42, "B2GP-PLYP-D3(BJ)": 8.32, "CCSD(T)": 8.3}, "agreement": "They agree on its sign, and span 0.12 eV (1% of ωB97M-V's).", "of_which_eV": {"zero-point": 0.04, "spin–orbit": -0.01}}, "the_ion's_relaxation_from_the_neutral's_structure_in_ωB97M-V_eV": -0.34, "the_orbital_that_is_emptied_in_ωB97M-V": {"percent_on": {"Pt 5d": 39, "Br 4p": 22, "C 2s": 17, "C 2p": 9, "Pt 6s": 4, "beyond the free atoms' filled and partly filled shells": 6}, "rms_radius_Å": 1.9, "without_that_electron_it_is_a": "singlet"}}, "attachment": {"vertical_electron_affinity": {"eV": {"ωB97M-V": 2.33, "PBE0-D3(BJ)": 2.31, "r²SCAN-D4": 2.3, "B2GP-PLYP-D3(BJ)": 2.54, "CCSD(T)": 2.43}, "agreement": "They agree on its sign, and span 0.24 eV (10% of ωB97M-V's).", "of_which_eV": {"spin–orbit": 0.02}}, "adiabatic_electron_affinity": {"eV": {"ωB97M-V": 3.07, "PBE0-D3(BJ)": 3.14, "r²SCAN-D4": 3.21, "B2GP-PLYP-D3(BJ)": 3.36, "CCSD(T)": 3.22}, "agreement": "They agree on its sign, and span 0.29 eV (9% of ωB97M-V's).", "of_which_eV": {"zero-point": 0.0, "spin–orbit": -0.02}}, "anion's_vertical_detachment_energy": {"eV": {"ωB97M-V": 3.84, "PBE0-D3(BJ)": 3.77, "r²SCAN-D4": 3.73, "B2GP-PLYP-D3(BJ)": 4.0, "CCSD(T)": 3.94}, "agreement": "They agree on its sign, and span 0.27 eV (7% of ωB97M-V's).", "of_which_eV": {"spin–orbit": -0.06}}, "the_ion's_relaxation_from_the_neutral's_structure_in_ωB97M-V_eV": -0.78, "the_extra_electron's_orbital_in_the_relaxed_anion_in_ωB97M-V": {"percent_on": {"Br 4p": 40, "Pt 5d": 34, "C 2s": 9, "C 2p": 8, "O 2p": 6}, "rms_radius_Å": 2.0, "without_that_electron_it_is_a": "doublet"}}, "breaking": {"a_threshold_is": "The least energy that an electron has to bring, for two parts at rest in their lowest forms. An ion can appear later than that, since no barrier or rate of breaking is calculated, and attachment happens only at the molecule's resonances, which aren't calculated either. A negative threshold means that the step gives out energy. To break a bond into neutrals or an ion pair, an electron usually has to excite the molecule first, which can take several eV more than the energy given. Only the breaks that are listed were calculated, and another, such as one within a ligand or the loss of H2 or HX, may need less.", "breaks": [{"parts": [{"species": "Pt(CO)2", "name": "dicarbonylplatinum", "spins": {"Pt(CO)2": "singlet", "Pt(CO)2⁺": "doublet", "Pt(CO)2⁻": "doublet"}, "in_ωB97M-V_eV": {"adiabatic ionisation energy": 8.71, "adiabatic electron affinity": 0.83}}, {"species": "Br", "name": "bromine atom", "spins": {"Br": "doublet", "Br⁺": "triplet", "Br⁻": "singlet"}, "in_ωB97M-V_eV": {"adiabatic ionisation energy": 11.71, "adiabatic electron affinity": 3.23}}], "thresholds": [{"bond dissociation energy at 0 K": "PtBr(CO)2 → Pt(CO)2 + Br", "eV": {"ωB97M-V": 1.61, "PBE0-D3(BJ)": 1.73, "r²SCAN-D4": 1.87, "B2GP-PLYP-D3(BJ)": 1.51, "CCSD(T)": 1.51}, "agreement": "They agree on its sign, and span 0.36 eV (22% of ωB97M-V's).", "of_which_eV": {"zero-point": -0.01, "spin–orbit": -0.03}}, {"dissociative ionisation": "e⁻ + PtBr(CO)2 → Pt(CO)2⁺ + Br + 2 e⁻", "eV": {"ωB97M-V": 10.32, "PBE0-D3(BJ)": 10.74, "r²SCAN-D4": 11.17, "B2GP-PLYP-D3(BJ)": 10.68, "CCSD(T)": 10.59}, "agreement": "They agree on its sign, and span 0.85 eV (8% of ωB97M-V's).", "of_which_eV": {"zero-point": 0.01, "spin–orbit": -0.11}, "dissociation_energy_of_PtBr(CO)2⁺_into_these_in_ωB97M-V_eV": 1.96}, {"dissociative ionisation": "e⁻ + PtBr(CO)2 → Pt(CO)2 + Br⁺ + 2 e⁻", "eV": {"ωB97M-V": 13.32, "PBE0-D3(BJ)": 13.48, "r²SCAN-D4": 13.68, "B2GP-PLYP-D3(BJ)": 13.18, "CCSD(T)": 13.18}, "agreement": "They agree on its sign, and span 0.50 eV (4% of ωB97M-V's).", "of_which_eV": {"zero-point": -0.01, "spin–orbit": -0.09}, "dissociation_energy_of_PtBr(CO)2⁺_into_these_in_ωB97M-V_eV": 4.96}, {"dissociative attachment": "e⁻ + PtBr(CO)2 → Pt(CO)2⁻ + Br", "eV": {"ωB97M-V": 0.78, "PBE0-D3(BJ)": 0.67, "r²SCAN-D4": 0.68, "B2GP-PLYP-D3(BJ)": 0.63, "CCSD(T)": 0.66}, "agreement": "They agree on its sign, and span 0.15 eV (19% of ωB97M-V's).", "of_which_eV": {"zero-point": -0.03, "spin–orbit": -0.11}, "dissociation_energy_of_PtBr(CO)2⁻_into_these_in_ωB97M-V_eV": 3.86}, {"dissociative attachment": "e⁻ + PtBr(CO)2 → Pt(CO)2 + Br⁻", "eV": {"ωB97M-V": -1.62, "PBE0-D3(BJ)": -1.53, "r²SCAN-D4": -1.46, "B2GP-PLYP-D3(BJ)": -1.72, "CCSD(T)": -1.75}, "agreement": "They agree on its sign, and span 0.29 eV (18% of ωB97M-V's).", "of_which_eV": {"zero-point": -0.01, "spin–orbit": 0.12}, "dissociation_energy_of_PtBr(CO)2⁻_into_these_in_ωB97M-V_eV": 1.45}, {"ion pair": "e⁻ + PtBr(CO)2 → Pt(CO)2⁺ + Br⁻ + e⁻", "eV": {"ωB97M-V": 7.09, "PBE0-D3(BJ)": 7.47, "r²SCAN-D4": 7.84, "B2GP-PLYP-D3(BJ)": 7.45, "CCSD(T)": 7.33}, "agreement": "They agree on its sign, and span 0.75 eV (11% of ωB97M-V's).", "of_which_eV": {"zero-point": 0.01, "spin–orbit": 0.05}}]}, {"parts": [{"species": "PtBr(CO)", "name": "bromo(carbonyl)platinum", "spins": {"PtBr(CO)": "doublet", "PtBr(CO)⁺": "singlet", "PtBr(CO)⁻": "singlet"}, "in_ωB97M-V_eV": {"adiabatic ionisation energy": 9.68, "adiabatic electron affinity": 3.34}}, {"species": "CO", "name": "carbon monoxide", "spins": {"CO": "singlet", "CO⁺": "doublet"}, "in_ωB97M-V_eV": {"adiabatic ionisation energy": 14.21}, "notes": ["No form of CO⁻ was found that holds its electron and lies less than 1 eV above CO, in ωB97X-D3(BJ) and without zero-point energy."]}], "thresholds": [{"bond dissociation energy at 0 K": "PtBr(CO)2 → PtBr(CO) + CO", "eV": {"ωB97M-V": 0.84, "PBE0-D3(BJ)": 1.19, "r²SCAN-D4": 1.48, "B2GP-PLYP-D3(BJ)": 1.15, "CCSD(T)": 1.01}, "agreement": "They agree on its sign, and span 0.64 eV (76% of ωB97M-V's).", "of_which_eV": {"zero-point": -0.06, "spin–orbit": -0.23}}, {"dissociative ionisation": "e⁻ + PtBr(CO)2 → PtBr(CO)⁺ + CO + 2 e⁻", "eV": {"ωB97M-V": 10.52, "PBE0-D3(BJ)": 10.82, "r²SCAN-D4": 11.03, "B2GP-PLYP-D3(BJ)": 10.69, "CCSD(T)": 10.51}, "agreement": "They agree on its sign, and span 0.52 eV (5% of ωB97M-V's).", "of_which_eV": {"zero-point": -0.05, "spin–orbit": 0.04}, "dissociation_energy_of_PtBr(CO)2⁺_into_these_in_ωB97M-V_eV": 2.16}, {"dissociative ionisation": "e⁻ + PtBr(CO)2 → PtBr(CO) + CO⁺ + 2 e⁻", "eV": {"ωB97M-V": 15.06, "PBE0-D3(BJ)": 15.17, "r²SCAN-D4": 15.31, "B2GP-PLYP-D3(BJ)": 15.17, "CCSD(T)": 15.01}, "agreement": "They agree on its sign, and span 0.30 eV (2% of ωB97M-V's).", "of_which_eV": {"zero-point": -0.05, "spin–orbit": -0.23}, "dissociation_energy_of_PtBr(CO)2⁺_into_these_in_ωB97M-V_eV": 6.7}, {"dissociative attachment": "e⁻ + PtBr(CO)2 → PtBr(CO)⁻ + CO", "eV": {"ωB97M-V": -2.5, "PBE0-D3(BJ)": -2.3, "r²SCAN-D4": -2.22, "B2GP-PLYP-D3(BJ)": -2.68, "CCSD(T)": -2.75}, "agreement": "They agree on its sign, and span 0.53 eV (21% of ωB97M-V's).", "of_which_eV": {"zero-point": -0.05, "spin–orbit": 0.09}, "dissociation_energy_of_PtBr(CO)2⁻_into_these_in_ωB97M-V_eV": 0.57}, {"ion pair": "e⁻ + PtBr(CO)2 → PtBr(CO)⁻ + CO⁺ + e⁻", "eV": {"ωB97M-V": 11.71, "PBE0-D3(BJ)": 11.67, "r²SCAN-D4": 11.61, "B2GP-PLYP-D3(BJ)": 11.35, "CCSD(T)": 11.25}, "agreement": "They agree on its sign, and span 0.46 eV (4% of ωB97M-V's).", "of_which_eV": {"zero-point": -0.05, "spin–orbit": 0.09}}]}], "notes": ["In ωB97M-V the lowest dissociative ionisation here is e⁻ + PtBr(CO)2 → Pt(CO)2⁺ + Br + 2 e⁻, at 10.32 eV. Another is lower in r²SCAN-D4 and CCSD(T).", "In ωB97M-V the lowest dissociative attachment here is e⁻ + PtBr(CO)2 → PtBr(CO)⁻ + CO, at -2.50 eV. It's the lowest in the other methods too."]}, "structures": [{"species": "PtBr(CO)2", "spin": "doublet", "⟨S²⟩_in_ωB97M-V": 0.75, "starts_relaxed": {"by the learned potential": 16, "by DFT": 6}, "in_ωB97X-D3(BJ)": {"parts": [{"part": "Pt", "count": 1, "Hirshfeld_charge_e": 0.23, "Hirshfeld_spin": 0.62}, {"part": "Br", "count": 1, "distances_Å": {"Pt–Br": 2.392}, "Hirshfeld_charge_e": -0.29, "Hirshfeld_spin": 0.17}, {"part": "CO", "count": 1, "distances_Å": {"Pt–C": 1.911}, "Hirshfeld_charge_e": 0.01, "Hirshfeld_spin": 0.1}, {"part": "CO", "count": 1, "distances_Å": {"Pt–C": 1.937}, "Hirshfeld_charge_e": 0.05, "Hirshfeld_spin": 0.11}], "angles_degrees": {"Br–Pt–C": [107, 153], "C–Pt–C": [100]}, "zero_point_energy_eV": 0.44, "harmonic_wavenumbers_cm⁻¹": "40 69 74 247 257 296 367 420 439 501 2172 2214", "atoms_Å": "Pt 0.000 0.000 0.000; Br 0.971 -1.895 -1.089; C -0.201 1.876 0.306; O -0.367 2.973 0.532; C -1.293 -0.673 1.276; O -2.062 -0.990 2.040"}}, {"species": "PtBr(CO)2⁺", "spin": "singlet", "spins_relaxed": ["singlet", "triplet"], "starts_relaxed": {"by the learned potential": 22, "by DFT": 9}, "in_ωB97X-D3(BJ)": {"parts": [{"part": "Pt", "count": 1, "Hirshfeld_charge_e": 0.53}, {"part": "Br", "count": 1, "distances_Å": {"Pt–Br": 2.314}, "Hirshfeld_charge_e": 0.0}, {"part": "CO", "count": 1, "distances_Å": {"Pt–C": 1.978}, "Hirshfeld_charge_e": 0.22}, {"part": "CO", "count": 1, "distances_Å": {"Pt–C": 1.848}, "Hirshfeld_charge_e": 0.25}], "angles_degrees": {"Br–Pt–C": [96, 171], "C–Pt–C": [94]}, "zero_point_energy_eV": 0.484, "harmonic_wavenumbers_cm⁻¹": "51 84 98 298 386 396 400 440 493 530 2301 2332", "atoms_Å": "Pt 0.000 0.000 0.000; Br 0.699 -2.084 -0.721; C -0.381 1.896 0.415; O -0.596 2.968 0.648; C -1.266 -0.638 1.186; O -2.028 -1.042 1.899"}}, {"species": "PtBr(CO)2⁻", "spin": "singlet", "spins_relaxed": ["singlet", "triplet"], "starts_relaxed": {"by the learned potential": 22, "by DFT": 8}, "in_ωB97X-D3(BJ)": {"parts": [{"part": "Pt", "count": 1, "Hirshfeld_charge_e": 0.02}, {"part": "Br", "count": 1, "distances_Å": {"Pt–Br": 2.574}, "Hirshfeld_charge_e": -0.56}, {"part": "CO", "count": 2, "distances_Å": {"Pt–C": 1.877}, "Hirshfeld_charge_e": -0.23}], "angles_degrees": {"Br–Pt–C": [115], "C–Pt–C": [129]}, "zero_point_energy_eV": 0.443, "harmonic_wavenumbers_cm⁻¹": "47 60 62 179 306 340 463 466 492 627 2019 2078", "atoms_Å": "Pt 0.000 0.000 0.000; Br 1.454 -1.476 -1.527; C 0.259 1.850 -0.181; O 0.309 3.002 -0.180; C -1.167 -0.930 1.138; O -1.930 -1.359 1.889"}}], "notes_on_the_results": {"doubts": ["ωB97M-V is 0.46 eV from CCSD(T) for e⁻ + PtBr(CO)2 → PtBr(CO)⁻ + CO⁺ + e⁻, so the main value is unsure."]}, "run_times": ["search over shapes, conformers and spins, with the learned potential OrbMol-v2, 2 runs (4 to 6 atoms): 16 to 25 s each on 4 vCPUs (AMD EPYC).", "ωB97X-D3(BJ) relaxations of a neutral species, with its vibrations, and its single points in four functionals and with spin–orbit coupling, and its ions at that structure, its Hartree–Fock orbitals and its dipole in small fields, in PySCF (6 atoms): 1,284 s on 8 vCPUs (AMD EPYC).", "CCSD(T) in a quadruple-zeta basis, in PySCF, 18 runs (4 to 6 atoms): 146 to 2,417 s each on 16 vCPUs (AMD EPYC, Intel Xeon).", "search over the ions' shapes, conformers and spins, with the learned potential OrbMol-v2, 3 runs (4 to 6 atoms): 21 to 35 s each on 4 vCPUs (AMD EPYC, Intel Xeon).", "ωB97X-D3(BJ) relaxations of a cation, with its vibrations, and its single points in four functionals and with spin–orbit coupling, in PySCF (6 atoms): 801 s on 8 vCPUs (AMD EPYC).", "ωB97X-D3(BJ) relaxations of an anion, with its vibrations, and its single points in four functionals and with spin–orbit coupling, in PySCF (6 atoms): 781 s on 8 vCPUs (AMD EPYC).", "ωB97X-D3(BJ) relaxations of a neutral species, with its vibrations, and its single points in four functionals and with spin–orbit coupling, and its ions at that structure, its Hartree–Fock orbitals and its dipole in small fields, in PySCF, 4 runs (1 to 5 atoms): 18 to 1,282 s each on 4 vCPUs (AMD EPYC, Intel Xeon).", "ωB97X-D3(BJ) relaxations of a cation, with its vibrations, and its single points in four functionals and with spin–orbit coupling, in PySCF, 4 runs (1 to 5 atoms): 17 to 1,213 s each on 4 vCPUs (AMD EPYC, Intel Xeon).", "ωB97X-D3(BJ) relaxations of an anion, with its vibrations, and its single points in four functionals and with spin–orbit coupling, in PySCF, 3 runs (1 to 5 atoms): 22 to 794 s each on 4 vCPUs (AMD EPYC, Intel Xeon).", "CCSD(T) in a quadruple-zeta basis, in PySCF, 5 runs (1 to 2 atoms): 7 to 16 s each on 4 vCPUs (AMD EPYC).", "ωB97X-D3(BJ) relaxations of an anion, in PySCF (2 atoms): 14 s on 4 vCPUs (AMD EPYC)."]}